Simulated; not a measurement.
{"formula": "LaTaGe3", "space_group": "P6_3/mmc", "property": "relaxed structure and formation energy", "method": {"name": "r²SCAN", "program": "dft", "known_error": "On alloys and other crystals with few anions or none in our tests, it missed measured formation enthalpies by 0.05 eV per atom and volumes by 1.5% on average. Its competing phases and elements may have used one too. Put on one zero, their energies agreed within 0.13 meV per atom in nine of ten, but about one magnetic run in fifty ended in another state."}, "notes": ["A learned potential took the relaxation's first steps, and DFT finished it. No distortion of lower symmetry was looked for, except any that an order of spins or orbitals brings, so the crystal may be unstable against one.", "The values with spin–orbit coupling rest on a further run, with no atom moved. All the others leave it out.", "The hull is built from a list of measured and predicted phases of these elements, in the same method. Most of those were relaxed by a learned potential and then loosely by DFT, which in a few left the potential's cell as it was.", "In our tests the cohesive energies of 22 transition metals missed by 0.4 eV per atom on average, and a compound carries its elements' errors in proportion.", "The states at the Fermi level are averaged over about 0.1 eV.", "The formation energy is relative to double hcp La, bcc Ta and diamond Ge.", "Our list of phases has no other structure of this formula, so none was compared."], "structure": {"cell": {"a": 6.38, "c": 5.864}, "sites": [["La", "2c", "1/3", "2/3", 0.25], ["Ta", "2a", 0, 0, 0], ["Ge", "6h", 0.8001, 0.6002, 0.25]], "relaxed_in": "r²SCAN", "before_relaxation": {"source": "a calculated one from the Alexandria database", "space_group": "P6_3/mmc", "cell": {"a": 6.427, "c": 5.862}, "sites": [["La", "2c", "1/3", "2/3", 0.25], ["Ta", "2a", 0, 0, 0], ["Ge", "6h", 0.8007, 0.6014, 0.25]]}}, "values": {"formation_energy_eV_per_atom": -0.61, "energy_above_hull_meV_per_atom": 0, "cohesive_energy_eV_per_atom": 5.32, "band_gap_eV": 0.0, "states_at_fermi_level_per_eV_per_atom": 0.47, "unenhanced_sommerfeld_coefficient_mJ_per_K2_per_mol_of_atoms": 1.11, "density_g_per_cm3": 8.64, "volume_Å3_per_atom": 20.67, "magnetic_order": "none", "formation_energy_with_spin_orbit_eV_per_atom": -0.611, "band_gap_with_spin_orbit_eV": 0.0, "states_at_fermi_level_with_spin_orbit_per_eV_per_atom": 0.46, "dimensions_of_bonding": 3, "is_polar": false, "nearest_neighbours_Å": {"Ge–Ge": 2.55, "Ta–Ge": 2.65, "La–Ge": 3.21}, "neighbours": {"La": "12 Ge (6 at 3.21 and 6 at 3.28 Å) [distorted anticuboctahedron]", "Ta": "6 Ge at 2.65 Å and 2 Ta at 2.93 Å", "Ge": "2 Ge at 2.55 Å, 2 Ta at 2.65 Å and 4 La (2 at 3.21 and 2 at 3.28 Å)"}, "shortest_distances_of_other_pairs_Å": {"La–Ta": 3.96}, "lowest_mixture_of_other_formulas": [{"formula": "La6Ge11", "space_group": "P2_1/c", "share_of_atoms": 0.567, "formation_energy_eV_per_atom": -0.808, "structure_is_from": "the Materials Project"}, {"formula": "Ta5Ge3", "space_group": "I4/mcm", "share_of_atoms": 0.32, "formation_energy_eV_per_atom": -0.418, "structure_is_from": "our own calculations"}, {"formula": "Ge", "share_of_atoms": 0.113}], "energy_above_that_mixture_meV_per_atom": -19}, "notes_on_the_results": {"notes": ["The relaxed crystal is itself among the listed phases, one built by analogy with a form of LaVGe₃.", "No lower state came from starting with parallel or opposed spins."]}, "run_times": {"relaxation_and_ground_state": ["The learned potential PET-MAD, first guess at the structure, which DFT may not use (10 atoms): 11 s on 4 vCPUs (Intel Xeon).", "r²SCAN single point, 7 runs (10 atoms): from 14 s (6×6×6 k-mesh, light settings) to 38 s (6×6×6 k-mesh, spin-polarised, light settings) on 4 vCPUs, summing to 2.5 min.", "r²SCAN single point, 4 runs (20 atoms, 108 k-points, spin-polarised, light settings): 14 to 20 s each on 16 vCPUs (AMD EPYC), summing to 71 s.", "r²SCAN relaxation, 2 runs (10 atoms): 9 s (576 k-points, 4 steps) and 10 s (252 k-points, 5 steps) on 16 vCPUs (AMD EPYC).", "r²SCAN single point with band energies (10 atoms, 252 k-points, bands at 120 k-points): 10 s on 16 vCPUs (AMD EPYC).", "r²SCAN single point with density of states (10 atoms, 5×5×5 k-mesh, 10×10×10 k-mesh for the density of states): 20 s on 4 vCPUs (AMD EPYC).", "r²SCAN+SOC single point with density of states (10 atoms, 5×5×5 k-mesh, 10×10×10 k-mesh for the density of states): 19 s on 16 vCPUs (AMD EPYC).", "Together these used 44 vCPU-minutes."]}}